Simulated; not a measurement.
{"formula": "Ba3SnS5", "space_group": "I4/mcm", "property": "Bader charges", "method": {"name": "r²SCAN+rVV10, with Bader's analysis of the density", "program": "our DFT code", "known_error": "In our tests on over 100 crystals, our DFT code's and VASP's mean charges of an element differed by 0.01 e in the median, and by about 0.3 e at most, in perchlorates, where our DFT code's match a calculation with all the electrons."}, "notes": ["Sites are numbered by element in the order of the structure's list, and are given only where an element's atoms differ by 0.05 e or more.", "A Bader charge is not an oxidation state: in a salt it's usually smaller, and in an alloy it also counts how the atoms share the space.", "Our own script averages the atoms' charges, and gives any maximum of the density on a bond between two like atoms of a non-metal or metalloid to those atoms.", "The values leave out spin–orbit coupling.", "The remaining notes are on the crystal's structure and ground state.", "The gap in r²SCAN+rVV10 is typically 20 to 30% too narrow, by our tests."], "structure": {"cell": {"a": 8.392, "c": 14.447}, "sites": [["Ba", "4a", 0, 0, 0.25], ["Ba", "8h", 0.1612, 0.6612, 0], ["Sn", "4b", 0, 0.5, 0.25], ["S", "4c", 0, 0, 0], ["S", "16l", 0.1548, 0.6548, 0.3527]], "relaxed_in": "r²SCAN+rVV10", "starting_structure": "a calculated one from the Materials Project"}, "values": {"mean_charges_e": {"Ba": 1.5, "Sn": 1.6, "S": -1.22}, "charges_of_unlike_sites_e": {"Ba1": 1.56, "Ba2": 1.47, "S1": -1.4, "S2": -1.17}, "mean_basin_volumes_Å3": {"Ba": 26.5, "Sn": 17.0, "S": 31.6}}, "ground_state": {"method": "r²SCAN+rVV10", "program": "our DFT code", "energy_above_hull_meV_per_atom": 22, "magnetic_order": "none"}, "run_times": {"this_property": ["Our DFT code, r²SCAN+rVV10 single point with Bader charges (18 atoms, 75 k-points): 25 s on 4 vCPUs (AMD EPYC)."]}}